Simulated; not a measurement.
{"formula": "K2NaLiTe2", "space_group": "Ibam", "property": "effective masses", "method": {"name": "r²SCAN+rVV10 without spin–orbit coupling or phonons, as the bare bands' conductivity masses, averaged over each edge's carriers at 300 K", "program": "The DFT code and BoltzTraP2 26.3.1", "known_error": "In our tests against HSE06 with spin–orbit coupling, r²SCAN's mean masses were 8% off for the electrons of 12 semiconductors and 13% off for the holes of nine, which were mostly too light."}, "notes": ["A carrier's mass is the harmonic mean over directions.", "The distance to the next band is the least at one k-point, among the states within 0.1 eV of the edge.", "Spin–orbit coupling on its heavy atoms can change the masses markedly.", "The remaining notes are on the crystal's structure and ground state.", "The gap in r²SCAN+rVV10 is typically 20 to 30% too narrow, by our tests.", "With spin–orbit coupling a gap in r²SCAN+rVV10 is usually too narrow, so it needn't be nearer the real one than the gap without."], "structure": {"cell": {"a": 6.986, "b": 15.762, "c": 6.945}, "sites": [["K", "8j", 0.2474, 0.1707, 0], ["Na", "4a", 0, 0, 0.25], ["Li", "4b", 0.5, 0, 0.25], ["Te", "8j", 0.231, 0.3938, 0]], "relaxed_in": "r²SCAN+rVV10", "starting_structure": "a calculated one from the Alexandria database"}, "values": {"electron_mass_mₑ": 0.26, "electron_masses_by_direction_mₑ": {"along b": 0.25, "along a": 0.27, "along c": 0.27}, "electron_density_of_states_mass_mₑ": 0.26, "effective_density_of_conduction_states_at_300_K_per_cm3": 3.2e+18, "conduction_bottom_at": "Γ", "distance_to_the_next_conduction_band_eV": 0.81, "hole_mass_mₑ": 1.4, "hole_masses_by_direction_mₑ": {"along a": 0.93, "along c": 1.0, "along b": 49}, "hole_density_of_states_mass_mₑ": 4.1, "effective_density_of_valence_states_at_300_K_per_cm3": 2.1e+20, "valence_top_at": "Γ", "distance_to_the_next_valence_band_eV": 0.0}, "ground_state": {"method": "r²SCAN+rVV10", "program": "dft", "energy_above_hull_meV_per_atom": 16, "magnetic_order": "none"}, "run_times": {"this_property": ["r²SCAN+rVV10 single point with band energies, 6 runs (12 atoms, 32 k-points): from 17 s (bands at 32 k-points) to 31 s (bands at 255 k-points) on 16 vCPUs (Intel Xeon), summing to 2.4 min.", "BoltzTraP2, band interpolation and Boltzmann transport (12 atoms, 7 bands, 713 irreducible k-points): 17 s on 4 vCPUs (AMD EPYC).", "Together these used 39 vCPU-minutes."]}}